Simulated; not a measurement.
{"formula": "Hf13S24", "space_group": "P-1", "property": "surface energy and work function", "of": {"face": "(1 1 0)", "terminations": ["12 S, with 12 Hf at 1.46 Å beneath it as cut", "Hf, with 12 S at 1.55 Å beneath it as cut"]}, "method": {"name": "r²SCAN on a slab", "program": "dft", "known_error": "In our r²SCAN tests, work functions were 0.2 eV too low on average and up to 0.7 (37 faces of 16 crystals), and five elements' mean surface energies within 21% of measurement; compounds' are untested."}, "notes": ["The surface stress is rough: in our test on one face of a metal, it went from 0.8 to 1.9 N/m with the mesh and the thickness.", "The cut breaks 2.2 Hf–S (2.58 Å) and 0.7 Hf–Hf (3.11 Å) bonds per nm², for the two new faces together.", "The slab's two sides differ, so its energy and stress are their means, and any pair of numbers is in the order of the terminations.", "The slab is bare and stoichiometric. A learned potential (PET-OMat) chose its cut and starting positions, from which r²SCAN relaxed it, with its middle held. A reconstruction may have been missed, and no other thickness was tried.", "The values leave out spin–orbit coupling."], "caution": "Some of these results are doubtful; see the notes after them.", "values": {"mean_surface_energy_J_per_m2": 0.23, "work_function_eV": [5.08, 4.11], "mean_tensile_surface_stress_averaged_over_directions_N_per_m": -0.1, "outer_atoms_move_out_from_slab_middle_A": [{"S": -0.02}, {"Hf": -0.4}]}, "structure": {"cell": {"a": 9.435, "b": 9.437, "c": 10.882, "alpha": 67.35, "beta": 67.32, "gamma": 83.54}, "sites": [["Hf", "1a", 0, 0, 0], ["Hf", "1c", 0, 0.5, 0], ["Hf", "1d", 0.5, 0, 0], ["Hf", "2i", 0.0046, 0.5028, 0.6609], ["Hf", "2i", 0.248, 0.2572, 0.1674], ["Hf", "2i", 0.2491, 0.2549, 0.4966], ["Hf", "2i", 0.2582, 0.2581, 0.8282], ["Hf", "2i", 0.4919, 0.0015, 0.3343], ["S", "2i", 0.038, 0.7046, 0.4177], ["S", "2i", 0.0402, 0.708, 0.0842], ["S", "2i", 0.0373, 0.7016, 0.7541], ["S", "2i", 0.2084, 0.043, 0.0826], ["S", "2i", 0.2102, 0.0428, 0.7503], ["S", "2i", 0.2102, 0.0488, 0.4133], ["S", "2i", 0.2859, 0.4567, 0.2529], ["S", "2i", 0.2877, 0.4568, 0.9196], ["S", "2i", 0.2896, 0.4566, 0.5833], ["S", "2i", 0.4599, 0.7966, 0.2477], ["S", "2i", 0.4672, 0.7985, 0.5772], ["S", "2i", 0.4663, 0.7978, 0.9133]], "relaxed_in": "r²SCAN", "starting_structure": "a guess, made by putting other elements into another crystal's structure, and relaxing or resizing it with learned potentials", "slab": {"atoms": 74, "thickness_A": 12.1, "surface_cell": {"a": 10.88, "b": 12.57, "gamma": 90.0}}}, "ground_state": {"method": "r²SCAN", "program": "dft", "energy_above_hull_meV_per_atom": 13, "magnetic_order": "none"}, "notes_on_the_results": {"notes": ["The atoms of so soft a crystal can stay where the learned potential left them, with forces under the limit, so the outer atoms' moves are unsure.", "The remaining notes are on the crystal's structure and ground state.", "The ground state's Fermi level lies about 0.6 eV above a gap of about 1.2 eV, with 4 electrons between them for every 37 atoms."]}, "run_times": {"this_property": ["The learned potential PET-OMat, first guess at the structure, which DFT may not use (37 atoms): 6 s on 4 vCPUs (AMD EPYC).", "The learned potential PET-OMat, screening and relaxations of candidate slabs, 4 runs: from 39 s (at most 112 atoms, 1 face) to 2.9 min (at most 112 atoms, 13 faces) on 16 vCPUs, summing to 6.4 min.", "r²SCAN relaxation in a fixed cell, 3 runs (74 atoms, cell with vacuum): from 3.3 min (16 k-points, 9 steps) to 6.5 min (16 k-points, 6 steps) on 16 vCPUs, summing to 15 min.", "r²SCAN single point, 6 runs: from 1.7 min (37 atoms, 275 k-points) to 5.3 min (74 atoms, 25 k-points, cell with vacuum) on 16 vCPUs, summing to 20 min.", "Together these used 11 vCPU-hours.", "These runs were for 3 cuts of its faces together."]}}